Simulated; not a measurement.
{"formula": "Hf2N2Se", "space_group": "P6_3/mmc", "property": "point defect", "of": {"defect": "interstitial N"}, "method": {"name": "r²SCAN supercell at one k-point, searched from several starting structures in PBEsol, corrected for its size, and set against HSE06's band edges", "program": "VASP 6.6.1, with our DFT code for the band edges and the permittivity, and pydefect 0.10.1 for the correction"}, "notes": ["Charges from +1 to −3 were calculated, in a supercell of 70 atoms whose images lie 9.6 Å apart. There, at one mean-value k-point, away from Γ, VASP relaxed 19 defect structures with PBEsol, and then, with r²SCAN, the best at each charge that the defect held. A relaxation stops, often at its first step in the second functional, once it is predicted to gain under 4 meV more in the first or 8 meV in the second, and that gain is counted. One that runs out of steps may have up to 50 meV left. The size correction (after Kumagai and Oba) uses a static permittivity of 18 to 28 by axis.", "N₂ is taken as no richer than at 1000 K and 1 bar, and all else is at 0 K.", "Each charge's spin was chosen at a k-point that splits degenerate levels, and in PBEsol unless another came close there, so a higher one may be the true one. Only its likeliest places were calculated, so a lower one may have been missed. Only the nearest neighbours are listed, so longer bonds may be left out."], "values": {"host_band_gap_eV": 1.47, "stable_charges": [1, -1, -3], "transition_levels": [{"charges": "+1/-1", "above_valence_band_eV": 0.46, "below_conduction_band_eV": 1.01}, {"charges": "-1/-3", "above_valence_band_eV": 1.1, "below_conduction_band_eV": 0.37}], "formation_energy_with_fermi_level_at_valence_band_top_eV": {"+1": 4.08, "0": 4.66, "-1": 5.0, "-2": 6.59, "-3": 7.19}, "formation_energy_with_fermi_level_in_mid_gap_eV": 4.27, "growth_for_these_energies": {"favours_the_defect": "most", "chemical_potentials_from_elements_at_0_K_eV": {"N": -1.03}, "in_equilibrium_with": ["N₂ gas at 1000 K and 1 bar"]}, "opposite_growth": {"chemical_potentials_from_elements_at_0_K_eV": {"N": -2.78}, "in_equilibrium_with": ["solid HfSe₂ from the Materials Project", "solid HfN from OQMD"], "adds_to_formation_energy_eV": 1.75}}, "structure": {"cell": {"a": 3.616, "c": 13.185}, "sites": [["Hf", "4f", "1/3", "2/3", 0.0981], ["N", "4f", "1/3", "2/3", 0.5659], ["Se", "2b", 0, 0, 0.25]], "relaxed_in": "r²SCAN", "starting_structure": "a calculated one from the Open Quantum Materials Database"}, "ground_state": {"method": "r²SCAN", "program": "our DFT code", "energy_above_hull_meV_per_atom": 0, "magnetic_order": "none"}, "notes_on_the_results": {"notes": ["Aligned by the mean electrostatic potential, HSE06's valence-band top lies 0.32 eV below r²SCAN's, and its conduction-band bottom 0.20 eV above r²SCAN's, whose gap is 0.95 eV with the supercell's settings. These values leave out spin–orbit coupling, which narrows the ground state's gap by 0.04 eV. Unless it is said below, a deep level stays put while those edges move, so its depth changes by that edge's shift.", "The level (+1/−1) takes more than one electron at once (negative U), and there the charge 0 lies 0.11 eV higher. The level (−1/−3) takes more than one electron at once (negative U), and there the charge −2 lies 0.50 eV higher.", "At a charge of −3, it has 6 Hf at 2.28 Å and 6 N at 2.46 Å. At a charge of −1, it has 1 Se at 1.78 Å and 3 Hf at 2.15 Å. At a charge of +1, it has 1 N at 1.30 Å.", "From its element at 0 K, whatever else that would form, it costs 1.03 eV less.", "The following capture's numbers are only for information, and aren't settled, since its level may in truth be shallow. At a charge of −2 the defect can capture an electron from the conduction-band bottom, which frees 0.87 eV. The atoms then move, by 2.0 amu^½ Å in mass-weighted distance, and give 0.44 eV to phonons, so the emission peaks at 0.43 eV. Of that relaxation, 0.11 eV is the correction for the cell's size, mostly for the ions' polarisation beyond it. The motion and its forces are only those within the cell. By the forces that set off that motion, the phonons' mean energy is 56 meV, and so the Huang–Rhys factor is 7.8. That makes the band 0.37 eV wide at half its height in the cold, and 0.42 eV at 300 K. The two states' parabolas cross 0.10 eV up, which is the classical barrier to capture without light. Any error in HSE06's gap passes into these energies. This capture is at the level (−2/−3), 0.60 eV above the valence-band top and 0.87 eV below the conduction-band bottom. That isn't among the levels above, since the state at a charge of −2 misses being stable by 0.50 eV where it comes nearest. In that state, with one unpaired electron and 41% of the atoms' spin on one N, it has 6 Hf at 2.30 to 2.36 Å and 6 N at 2.39 to 2.45 Å.", "The remaining notes are on the crystal's structure and ground state.", "An estimate puts this formula's other structure higher. It rests on a stored DFT result in VASP's r²SCAN+rVV10, shifted by a fit to the scale of our DFT code's r²SCAN. Only the shift depends on a structure that a learned potential relaxed.", "At its size, the gap in r²SCAN is typically 20 to 40% too narrow, by our tests, and can be under half the real one."], "on_the_method": {"known_error": "This sort of defect wasn't checked systematically, but donors' levels deeper than 0.1 eV were 0.4 eV from measured ones on average, and anion vacancies' 0.6 eV; formation energies were 0.5 eV off for Schottky and Frenkel pairs, nearly all in halides, and a like calculation of neutral oxygen vacancies was 0.8 eV off."}}, "run_times": {"this_property": ["Our DFT code, r²SCAN single point (10 atoms, 98 k-points): 5 s on 4 vCPUs (AMD EPYC).", "Our DFT code, HSE06 single point with band energies (10 atoms, 128 k-points, bands at 1 k-point): 47 s on 16 vCPUs (AMD EPYC).", "Our DFT code, r²SCAN single point with band energies (10 atoms, 192 k-points, bands at 4 k-points): 5 s on 4 vCPUs (AMD EPYC).", "Our DFT code, r²SCAN DFPT Γ-point phonons, permittivity and Born charges with their ground state (10 atoms, 128 k-points, further k-points of its own for the field's response): 25 s on 16 vCPUs (AMD EPYC).", "pydefect, finite-size charge corrections, 29 runs: 2 to 7 s each on 4 vCPUs, summing to 88 s.", "Its runs, timed or not, include those on the perfect crystal, and any on an element, but not those behind its hull of competing phases."]}}